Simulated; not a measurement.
{"formula": "CaZn2As2", "space_group": "P-3m1", "property": "elastic stiffness", "method": {"name": "r²SCAN, from the stresses under strains of about 1% with the atoms relaxed, at 0 K", "program": "dft", "known_error": "In our tests of r²SCAN on semiconductors and insulators without moments, the bulk modulus was typically 6% from the measured one (167 crystals), and the shear modulus 4%, mostly too high (57)."}, "notes": ["The constants are the independent ones, in Voigt's notation, with x along a and y in the plane of a and b.", "The first three moduli are a polycrystal's, as Hill's means of Reuss's and Voigt's bounds, and they give the sound speeds and the Debye temperature. The hydrostatic bulk modulus is a single crystal's, in the limit of zero pressure. The minimum conductivity is Cahill's estimate of what vibrations alone would carry in the same solid fully disordered, at high temperature, and isn't the crystal's.", "An elastically stable crystal can still have unstable vibrations."], "structure": {"cell": {"a": 4.146, "c": 6.988}, "sites": [["Ca", "1a", 0, 0, 0], ["Zn", "2d", "1/3", "2/3", 0.3692], ["As", "2d", "1/3", "2/3", 0.7404]], "relaxed_in": "r²SCAN", "starting_structure": "a measured one from the Crystallography Open Database"}, "values": {"bulk_modulus_GPa": 65.2, "shear_modulus_GPa": 41.1, "young_modulus_GPa": 102, "poisson_ratio": 0.24, "elastically_stable": true, "elastic_constants_GPa": {"C11": 138, "C12": 36.5, "C13": 31.2, "C33": 116, "C44": 31.5, "C14": 4.7}, "density_g_per_cm3": 5.12, "hydrostatic_bulk_modulus_GPa": 65.0, "bulk_modulus_bounds_GPa": [65.0, 65.5], "shear_modulus_bounds_GPa": [39.8, 42.3], "universal_anisotropy_index": 0.33, "bulk_over_shear_modulus": 1.59, "young_moduli_along_x_y_z_GPa": [123, 123, 104], "linear_compressibilities_along_x_y_z_per_TPa": [4.62, 4.62, 6.16], "longitudinal_sound_speed_km_per_s": 4.84, "transverse_sound_speed_km_per_s": 2.83, "mean_sound_speed_km_per_s": 3.14, "debye_temperature_K": 340, "minimum_lattice_thermal_conductivity_W_per_m_K": 0.77}, "measured": ["Measured: density 5.06 g/cm³ (CaAl2Si2 type, X-ray density, X-ray diffraction)."], "ground_state": {"method": "r²SCAN", "program": "dft", "energy_above_hull_meV_per_atom": 0, "magnetic_order": "none"}, "notes_on_the_results": {"notes": ["The remaining notes are on the crystal's structure and ground state.", "At its size, the gap in r²SCAN is typically 20 to 40% too narrow, by our tests, and can be under half the real one."]}, "run_times": {"this_property": ["r²SCAN relaxation in a fixed cell for the elastic constants, 4 runs (5 atoms, 576 k-points): from 20 s (3 steps) to 53 s (4 steps) on 16 vCPUs, summing to 2.0 min.", "r²SCAN relaxation in a fixed cell for the elastic constants (5 atoms, 576 k-points, 2 steps): 18 s on 4 vCPUs (AMD EPYC).", "Together these used 33 vCPU-minutes."]}}